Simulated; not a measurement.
{"formula": "NiPS", "space_group": "P2_13", "property": "phonon-limited electrical resistivity", "method": {"name": "An attempt at harmonic phonons and their coupling to the electrons by linear response in r²SCAN, without spin–orbit coupling, and then at the Boltzmann equation, whose result our own script scales to the converged plasma energy", "program": "dft", "known_error": "In our tests it gave 0.35 to 1.6 times the measured resistivities of 37 compounds, and typically 0.85 times."}, "notes": ["Spin fluctuations are left out, and if they are strong here they would add to the resistivity.", "The remaining notes are on the crystal's structure and ground state.", "A real form can lie above another if it is made at high pressure or temperature. DFT can also misrank two forms, as r²SCAN puts rutile above anatase, and hcp Co above bcc."], "caution": "Some of these results are doubtful; see the notes after them.", "values": {"resistivity_300K_microohm_cm": null}, "structure": {"cell": {"a": 5.54}, "sites": [["Ni", "4a", 0.0056, 0.0056, 0.0056], ["P", "4a", 0.611, 0.611, 0.611], ["S", "4a", 0.3887, 0.3887, 0.3887]], "relaxed_in": "r²SCAN", "starting_structure": "a measured one from the Crystallography Open Database"}, "ground_state": {"method": "r²SCAN", "program": "dft", "energy_above_hull_meV_per_atom": 32, "magnetic_order": "ferromagnetic", "kind_of_order_is_decided_in_this_method": false}, "notes_on_the_results": {"notes": ["No value is given. The ground state has moments, which a run in PBEsol didn't keep, and this calculation is of the crystal without them.", "The run's numbers follow all the same. They may be far off.", "The DFT code relaxed the crystal again in r²SCAN, where its volume is 0.5% smaller. Linear response gave its harmonic phonons and their coupling to the electrons, on a mesh that stands for a supercell 11 Å wide. The electrons' smearing of 0.4 eV, with which the phonons were calculated, can hide a weak charge-density wave. For the sums over the Fermi surface, the phonons and their coupling were interpolated onto a much denser mesh.", "By the Boltzmann equation, phonons give a perfect crystal 40.8 μΩ cm at 300 K.", "Carriers, in r²SCAN: a plasma energy of 2.91 eV, 0.67 states per eV per atom at the Fermi level, and a root mean square speed of 0.26 × 10⁶ m/s. The density of states is averaged over much less than 0.1 eV, and a mean over that range differs from it.", "Scattering: λ = 0.35, and λ_tr = 0.34 with each collision counted by how much it turns the current. Half of λ_tr comes from phonons under 30.0 meV. The lifetime, by Drude's formula, is 14.2 fs.", "In μΩ cm, the resistivity is 1207 λ_tr over the square of the plasma energy in eV, times 0.88 for how fully 300 K excites the phonons, and times 0.97 for the rest: the current favours the states that scatter least, and the bands change within kT of the Fermi level. With only the temperature and the phonons' excitation changed, as in Ziman's formula, it rises by 0.416% per K at 300 K, and falls to 3.47 μΩ cm at 77 K, where that formula errs high. Half of the resistivity at 77 K comes from phonons under 20.7 meV.", "The mean free path, weighted by the current, is 6.56 nm. A square wire 8 nm wide along an edge of the cubic cell would have 71.4 μΩ cm, if its walls scatter every electron diffusely. Wires in other directions may differ: in our two tests on cubic metals, they gave up to 7% more in NiAl, and about twice as much in ReO₃.", "By Drude's formula, the resistivity is scaled from the plasma energy on the Fermi surface's mesh to the converged one. The mean free path isn't scaled, and its change with the mesh isn't given. With an eighth of the points on the mesh for the Fermi surface, the resistivity comes out 1% higher, and the wire's differs by under 1%. The density of states on the mesh for the Fermi surface is 4% below the converged one, so λ is probably about as much too low. The figure that is given for the states at the Fermi level is the converged one, and not the mesh's. The phonons' own mesh wasn't refined.", "The remaining notes are on the crystal's structure and ground state.", "The crystal lies 32 meV per atom above another structure of this formula, one built by analogy with a form of PdPS, in space group Pbcn.", "The magnetic order is undecided, since the lowest states are too close to rank with confidence. DFT often gives a metal weak moments that the real one lacks, so this one's may not be real."]}, "run_times": {"this_property": ["r²SCAN single point, 2 runs (12 atoms): 6 s (54 k-points) and 13 s (9×9×9 k-mesh) on 4 vCPUs (AMD EPYC).", "r²SCAN relaxation (12 atoms, 250 k-points, 5 steps): 8 s on 16 vCPUs (AMD EPYC).", "r²SCAN DFPT electron–phonon coupling with its ground state, Boltzmann resistivity and Eliashberg equations (12 atoms, 6×6×6 k-mesh, 2×2×2 q-mesh, 16×16×16 fine k- and q-mesh): 9.9 min on 60 vCPUs (Intel Xeon).", "Together these used 10 vCPU-hours."]}}